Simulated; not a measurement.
{"material": "amorphous Si₃₆H₂₇B₂₁N₁₆ at 2.011 g/cm³", "nominal_atomic_percent": {"B": 21.0, "H": 27.0, "N": 16.0, "Si": 36.0}, "how_its_cells_were_made": "Learned potentials (NEPs) cooled 6 melts of about 123 atoms (starting temperature 2900 to 3400 K) at 6.3 to 30 K/ps, at the stated density. Of several coolings of each, the amorphous one of lowest energy was annealed by the learned potential PET-MAD. The amorphous ones were 5 from NEP89 and 1 from the NEP fitted to PBEsol. VASP, in r²SCAN+rVV10 without spin, then relaxed each glass's atoms at 0 K. Springs hindered gas molecules from forming while it was hot. The density is an input. So fast a quench leaves far more dangling bonds than a real film has, and the composition may really crystallise or unmix.", "cell": "Number 2 of 5. One cell's values scatter about the glass's.", "atoms_in_the_cell": {"B": 25, "H": 33, "N": 20, "Si": 44}, "structure": {"method": "A learned potential's quench, last relaxed in r²SCAN+rVV10 by our DFT code.", "cubic_cell_side_angstrom": 11.453, "positions_angstrom": {"B": [[6.02, 2.25, 4.14], [8.06, 10.39, 2.53], [6.55, 8.81, 3.76], [10.77, 0.27, 4.73], [4.54, 2.98, 5.96], [2.66, 10.95, 6.77], [3.58, 9.5, 6.8], [8.8, 9.28, 7.57], [7.84, 3.8, 3.48], [3.2, 1.04, 7.53], [9.74, 0.56, 1.29], [7.73, 1.35, 2.61], [5.97, 11.27, 3.6], [2.06, 10.72, 0.6], [9.41, 5.47, 2.54], [6.56, 2.51, 9.38], [10.97, 7.38, 2.14], [5.65, 1.51, 10.74], [9.61, 3.05, 1.82], [2.44, 0.94, 5.95], [5.55, 3.34, 8.35], [8.62, 7.96, 2.65], [1.99, 9.58, 3.8], [7.79, 8.61, 10.65], [8.3, 5.13, 9.19]], "H": [[8.41, 5.73, 8.11], [11.28, 0.54, 3.67], [9.01, 2.95, 10.8], [4.37, 3.41, 8.55], [7.59, 3.15, 1.56], [6.19, 10.42, 1.14], [9.51, 10.0, 6.9], [8.37, 8.36, 6.89], [1.83, 10.78, 3.85], [3.56, 3.56, 6.3], [0.18, 0.16, 7.48], [1.49, 1.7, 5.97], [9.32, 0.46, 8.26], [10.67, 8.79, 4.82], [7.36, 8.01, 9.68], [8.27, 3.86, 6.65], [8.42, 5.86, 10.15], [5.64, 5.55, 3.14], [9.25, 6.77, 5.33], [9.82, 10.98, 4.74], [4.44, 1.08, 7.43], [0.37, 6.75, 2.69], [7.02, 5.21, 1.17], [6.26, 2.22, 6.71], [8.78, 2.13, 5.34], [6.19, 1.23, 0.34], [5.03, 7.5, 4.29], [2.99, 10.33, 11.37], [6.54, 2.48, 10.67], [4.44, 6.05, 6.37], [6.83, 11.41, 6.75], [5.08, 8.46, 9.03], [2.72, 2.62, 2.93]], "N": [[4.74, 2.26, 4.76], [5.8, 3.13, 6.79], [7.55, 7.75, 3.61], [8.5, 0.28, 2.1], [6.91, 3.36, 4.42], [8.43, 5.08, 3.54], [10.38, 10.99, 0.51], [8.77, 9.25, 2.04], [9.19, 8.64, 10.8], [6.9, 10.18, 3.39], [2.85, 1.61, 2.83], [10.28, 1.91, 1.32], [6.51, 1.17, 3.32], [8.18, 2.82, 2.34], [6.83, 5.83, 5.72], [4.62, 11.11, 4.07], [9.61, 6.9, 2.34], [5.22, 8.49, 4.22], [11.31, 8.57, 1.48], [10.09, 4.41, 1.82]], "Si": [[9.8, 8.44, 9.09], [0.17, 4.52, 0.9], [10.2, 1.94, 5.74], [1.6, 7.37, 10.41], [6.17, 9.5, 11.44], [3.01, 6.32, 8.9], [8.01, 6.42, 4.61], [5.38, 8.73, 7.58], [2.35, 1.12, 1.22], [0.51, 9.18, 9.47], [3.55, 1.05, 4.28], [9.93, 9.36, 0.78], [1.46, 9.33, 7.34], [5.65, 5.6, 1.64], [7.1, 10.37, 7.81], [0.27, 5.46, 10.27], [0.66, 11.3, 6.09], [0.38, 2.28, 0.5], [1.69, 4.78, 4.1], [4.93, 7.57, 0.56], [0.17, 5.28, 7.07], [3.88, 9.58, 4.43], [0.69, 8.72, 5.01], [7.02, 4.13, 5.94], [3.95, 10.86, 8.38], [1.52, 9.25, 1.84], [6.28, 5.18, 8.92], [3.98, 4.33, 0.52], [3.03, 7.51, 6.9], [10.0, 1.8, 8.17], [8.51, 3.13, 9.4], [1.69, 4.41, 8.66], [11.35, 3.93, 5.19], [1.39, 6.57, 5.52], [2.67, 7.43, 1.06], [2.46, 2.2, 9.06], [0.44, 11.02, 10.93], [4.69, 5.95, 10.38], [3.75, 2.15, 11.08], [10.1, 6.11, 8.76], [5.87, 11.16, 9.74], [0.34, 1.55, 9.72], [5.78, 6.47, 6.98], [2.2, 5.24, 1.8]]}}, "density": {"method": "It's an input.", "g_per_cm3": 2.01}, "pressure": {"method": "The static pressure at that density, in r²SCAN+rVV10 by our DFT code.", "known_error": "It was within 1.5 GPa of VASP's in 19 films. It depends on the quench, and isn't a prediction of a deposited film's stress.", "gpa": 0.8}, "thermal_conductivity": {"method": "Calculated by the harmonic theory of Allen and Feldman, in r²SCAN+rVV10 without spin, by our plane-wave PAW DFT code. That relaxed the cell's atoms again at its volume, to 0.003 eV/Å, and found its force constants by perturbation theory, at 500 eV and the k-point (¼, ¼, ¼). They were interpolated to 4×4×4 wavevectors, with the long-ranged forces of the Born charges. A mode's diffusivity sums its couplings to the others by the heat flux, and we gave that sum's delta function a Gaussian's standard deviation of 1.5 meV, which is four spacings of the lower half of the modes. The modes have Bose–Einstein statistics, and the structure is frozen at every temperature. Anharmonicity, the long free paths of sound waves, any electrons' heat and a film's interfaces are left out.", "known_error": "It failed its check, and can read far too low. For 17 films of silicon nitride, silicon and carbon at room temperature, it gave a median 0.7 of the measured value, and 0.4 to 1.0 for eight in ten. It told them apart no better than one constant does. Hydrogenated silicon came out at a third of the measured value, and a bulk diamond-like carbon at under a tenth. Three carbon films read 0.8 to 1.5 at room temperature, and 0.4 to 0.9 at 100 K.", "at_300_k_w_per_m_k": 0.686, "along_x_y_and_z_at_300_k_w_per_m_k": [0.622, 0.893, 0.544], "by_temperature_w_per_m_k": {"100 K": 0.34, "150 K": 0.474, "200 K": 0.568, "250 K": 0.636, "300 K": 0.686, "400 K": 0.753, "500 K": 0.794, "600 K": 0.82}}, "dielectric_response": {"method": "Perturbation theory in r²SCAN+rVV10 by our DFT code, on a shifted 2×2×2 mesh, with the ions' part from the harmonic modes at Γ. One soft mode can dominate that part in a cell.", "known_error": "These weren't checked against measurements, and defect levels in a quenched cell's gap can inflate them. In 16 cells the electronic constant was a median 7% above that of a method in VASP, and the static one 11%.", "electronic_dielectric_constant": 8.71, "static_dielectric_constant": 12.3, "mean_born_charges_e": {"B": 0.72, "H": -0.32, "N": -2.49, "Si": 0.97}}, "notes_on_the_results": {"remarks": ["One melt gave no relaxation. The relaxation stalled."]}, "run_times": ["r²SCAN+rVV10 relaxation, perturbation theory with a field and Allen–Feldman sums in our DFT code (122 atoms): 811 s on 16 vCPUs (AMD EPYC)."]}